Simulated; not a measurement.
{"title": "The residual resistivity of amorphous Ti36Al24N40", "composition, at.%": {"Ti": 35.7, "Al": 24.3, "N": 40.0}, "series": ["The residual resistivity of amorphous Ti–Al–N with Ti:Al about 3:2", "The residual resistivity of amorphous Ti–Al–N with about 40 at.% N"], "method": "The Kubo–Greenwood formula, summed by our own script on the levels and velocities of plane-wave PAW DFT in VASP 6.6.1, in r²SCAN, PBEsol and LDA, all on structures that PBEsol relaxed at 520 eV on 2×2×2 k-points. Each method has one self-consistent run on each cell, on 8 other inequivalent k-points, at 400 eV, with a Gaussian smearing of 0.1 eV and the PBE PAW datasets N, Al and Ti_pv. The runs have no spin, and no moments were tried. A periodic cell conducts perfectly by itself, so each one's conductivity, as a mean over directions, was summed with an added scattering rate η of 0.1 to 0.5 eV (a Lorentzian's half width), and fitted to 1/(ρ + aη) + cη. The result is the cells' mean ρ, and the extrapolation is our own. The atoms are at rest, so it leaves out phonons, as well as grain boundaries, surfaces, spin–orbit coupling and localisation beyond the cell.", "structures found by": "Three glasses of 140 atoms in a cube were quenched on the learned potential PET-MAD-XS, which has no spin, with every mass set to 40 u. Each random packing was held at 4200 K for 4 ps, cooled to 1260 K at a fixed volume, in 20 ps, and then further at zero pressure. The learned potential PET-MAD relaxed its atoms, and PBEsol then relaxed those and its volume. That is a far faster quench than any real one, and a deposited film may be less dense, differently ordered, partly crystalline or of several phases.", "our tests": "We haven't tested the size of the glass's cell, or the speed of its quench.", "lab check": "This method missed its lab check on glasses. r²SCAN (or PBEsol, for one with moments) was off by a factor of 1.5 on average, where our limit for passing is 1.35, against the measured resistivities of 14 amorphous alloys of transition metals with Si, Al or N. It was too low for 12 of them, and sevenfold too low for the richest in Si. It also put two of Ti with Si in the wrong order, among three pairs that differ only in composition. All were of two elements, only one had N, and none had Cu, Ru, Rh, Ir, B, C, O or two transition metals.", "doubts": ["Some of these results are doubtful; see the notes after them."], "results": {"r²SCAN": {"the residual resistivity, in µΩ·cm": 305, "the same from each cell alone, µΩ·cm": [304, 267, 343], "the same from η of 0.2 to 0.6 eV, µΩ·cm": 303, "states at the Fermi level, per eV and atom": 0.39}, "PBEsol": {"the residual resistivity, in µΩ·cm": 280, "the same from each cell alone, µΩ·cm": [284, 251, 304], "the same from η of 0.2 to 0.6 eV, µΩ·cm": 278, "states at the Fermi level, per eV and atom": 0.43}, "LDA": {"the residual resistivity, in µΩ·cm": 278, "the same from each cell alone, µΩ·cm": [282, 250, 300], "the same from η of 0.2 to 0.6 eV, µΩ·cm": 276, "states at the Fermi level, per eV and atom": 0.44}}, "the methods' range, as % of their mean": 9, "each element's rough share of the states at the Fermi level within the atoms' spheres, in r²SCAN, %": {"Ti": 87, "Al": 4, "N": 9}, "the relaxed cells, in PBEsol": {"density, g/cm³": 4.01, "shortest and typical distance from an atom of the first element to the nearest of the second, Å": {"Al–Al": [2.45, 2.66], "Al–Ti": [2.45, 2.71], "Al–N": [1.76, 1.93], "Ti–Ti": [2.49, 2.78], "Ti–N": [1.86, 1.98], "N–N": [2.45, 2.71]}}, "the first cell": {"vectors, Å": [[11.85, 0.0, 0.0], [0.0, 11.85, 0.0], [0.0, 0.0, 11.85]], "atoms, Å": [["N", 0.39, 3.64, 4.33], ["N", 11.68, 3.2, 7.11], ["N", 11.28, 10.33, 9.35], ["N", 0.9, 10.41, 5.44], ["N", 0.56, 5.84, 11.77], ["N", 9.48, 2.96, 3.7], ["N", 10.36, 1.0, 9.06], ["N", 10.17, 8.63, 4.81], ["N", 8.96, 4.7, 6.2], ["N", 4.33, 1.19, 2.36], ["N", 10.25, 1.4, 1.77], ["N", 2.27, 4.92, 7.27], ["N", 4.59, 2.44, 11.46], ["N", 9.01, 7.51, 7.37], ["N", 7.74, 10.11, 5.42], ["N", 0.73, 0.45, 7.89], ["N", 9.29, 2.12, 6.19], ["N", 11.56, 8.22, 10.56], ["N", 0.01, 6.22, 5.87], ["N", 4.87, 10.53, 10.64], ["N", 9.35, 3.65, 9.11], ["N", 8.85, 5.01, 1.17], ["N", 6.59, 0.52, 0.43], ["N", 2.53, 6.04, 4.39], ["N", 10.27, 11.14, 3.48], ["N", 2.58, 4.28, 10.86], ["N", 4.59, 6.58, 9.9], ["N", 2.15, 7.01, 9.33], ["N", 11.75, 11.74, 11.82], ["N", 10.95, 6.1, 8.52], ["N", 10.15, 11.25, 6.68], ["N", 0.76, 6.75, 2.24], ["N", 0.66, 8.52, 7.6], ["N", 10.41, 5.89, 3.46], ["N", 8.8, 11.44, 10.69], ["N", 1.59, 11.25, 2.52], ["N", 3.34, 7.73, 6.52], ["N", 6.98, 4.88, 7.91], ["N", 7.85, 6.67, 4.56], ["N", 8.76, 2.48, 11.68], ["N", 6.87, 1.83, 9.63], ["N", 4.37, 5.01, 1.1], ["N", 2.22, 9.07, 11.47], ["N", 4.66, 4.02, 9.13], ["N", 7.28, 1.03, 4.46], ["N", 6.55, 4.68, 11.13], ["N", 0.7, 2.21, 10.56], ["N", 8.9, 7.94, 2.29], ["N", 3.28, 11.3, 6.71], ["N", 2.89, 9.66, 8.78], ["N", 2.29, 1.85, 5.86], ["N", 3.35, 0.86, 9.23], ["N", 7.3, 6.98, 9.6], ["N", 7.87, 11.47, 2.38], ["N", 6.61, 3.1, 1.84], ["N", 11.1, 9.24, 1.35], ["Al", 8.66, 6.05, 2.8], ["Al", 11.12, 4.16, 8.63], ["Al", 4.61, 6.93, 1.29], ["Al", 7.97, 6.27, 11.25], ["Al", 8.2, 9.57, 11.18], ["Al", 6.09, 5.52, 9.43], ["Al", 3.13, 7.33, 11.02], ["Al", 3.58, 2.09, 4.28], ["Al", 9.75, 7.8, 0.56], ["Al", 5.11, 8.12, 5.83], ["Al", 7.93, 8.49, 8.72], ["Al", 0.69, 4.11, 10.84], ["Al", 1.55, 9.75, 3.69], ["Al", 6.85, 11.01, 4.03], ["Al", 5.18, 8.93, 3.15], ["Al", 4.51, 4.36, 11.12], ["Al", 2.47, 0.95, 7.58], ["Al", 5.33, 3.96, 7.37], ["Al", 2.21, 1.2, 1.91], ["Al", 6.1, 6.52, 3.66], ["Al", 5.38, 3.99, 4.74], ["Al", 6.49, 10.54, 1.36], ["Al", 2.4, 7.45, 3.05], ["Al", 6.7, 10.04, 7.07], ["Al", 10.9, 10.54, 5.01], ["Al", 1.63, 3.5, 2.7], ["Al", 6.81, 0.69, 8.05], ["Al", 4.6, 10.89, 5.46], ["Al", 2.2, 0.02, 5.2], ["Al", 2.98, 11.02, 10.22], ["Al", 11.14, 2.84, 2.92], ["Al", 1.37, 8.77, 9.6], ["Al", 5.82, 1.54, 5.81], ["Al", 9.56, 4.11, 11.05], ["Ti", 2.23, 5.37, 0.9], ["Ti", 9.24, 9.28, 6.56], ["Ti", 5.81, 8.33, 10.53], ["Ti", 10.69, 8.27, 8.66], ["Ti", 11.07, 5.32, 1.4], ["Ti", 3.71, 5.13, 3.17], ["Ti", 7.95, 2.94, 4.83], ["Ti", 2.6, 2.04, 10.97], ["Ti", 3.88, 7.83, 8.47], ["Ti", 10.97, 7.87, 2.97], ["Ti", 6.61, 11.53, 10.45], ["Ti", 8.17, 3.26, 7.58], ["Ti", 4.52, 10.88, 8.31], ["Ti", 6.66, 2.49, 11.59], ["Ti", 3.0, 5.22, 9.1], ["Ti", 10.85, 1.29, 7.29], ["Ti", 0.67, 7.86, 0.5], ["Ti", 11.02, 6.29, 10.53], ["Ti", 0.14, 8.23, 5.6], ["Ti", 8.66, 0.52, 0.57], ["Ti", 9.2, 9.99, 2.09], ["Ti", 8.7, 3.13, 1.73], ["Ti", 8.23, 8.53, 4.15], ["Ti", 11.46, 11.58, 1.99], ["Ti", 10.76, 10.11, 11.3], ["Ti", 9.15, 0.85, 3.33], ["Ti", 11.84, 10.49, 7.51], ["Ti", 6.54, 4.99, 1.27], ["Ti", 11.78, 1.94, 0.53], ["Ti", 4.12, 9.48, 0.5], ["Ti", 4.57, 3.01, 1.63], ["Ti", 6.46, 1.21, 2.41], ["Ti", 9.8, 6.59, 5.46], ["Ti", 10.43, 3.62, 5.53], ["Ti", 9.42, 10.98, 8.82], ["Ti", 8.79, 1.7, 9.88], ["Ti", 3.81, 11.2, 2.91], ["Ti", 4.93, 2.04, 9.45], ["Ti", 8.84, 5.88, 8.49], ["Ti", 7.06, 8.01, 1.38], ["Ti", 1.39, 3.56, 6.07], ["Ti", 1.72, 10.84, 0.51], ["Ti", 0.51, 5.69, 4.02], ["Ti", 4.57, 0.42, 0.38], ["Ti", 2.4, 9.43, 6.8], ["Ti", 8.42, 0.33, 6.09], ["Ti", 3.53, 5.85, 6.05], ["Ti", 0.17, 0.4, 9.83], ["Ti", 0.84, 6.51, 7.63], ["Ti", 7.13, 5.54, 6.04]]}, "notes_on_the_results": {"doubts": ["Above about 300 µΩ·cm, localisation and the functionals' too small gaps matter, so the true value may be far higher."]}, "run_times": ["melting and quenching, on the learned potential PET-MAD-XS, 3 runs (140 atoms): 823 to 860 s each on 4 vCPUs (Intel Xeon).", "relaxations with the learned potential PET-MAD, and not DFT, 3 runs (140 atoms): 29 to 55 s each on 4 vCPUs (Intel Xeon).", "PBEsol relaxation, in VASP, 7 runs (140 atoms): 523 to 3,285 s each on 32 vCPUs (AMD EPYC, Intel Xeon).", "r²SCAN single point with optical matrix elements, in VASP, 3 runs (140 atoms): 723 to 1,132 s each on 32 vCPUs (AMD EPYC, Intel Xeon).", "PBEsol single point with optical matrix elements, in VASP, 3 runs (140 atoms): 695 to 839 s each on 32 vCPUs (AMD EPYC).", "LDA single point with optical matrix elements, in VASP, 3 runs (140 atoms): 653 to 1,012 s each on 32 vCPUs (AMD EPYC)."]}